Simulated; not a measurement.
{"formula": "Ti2CS", "space_group": "P6_3/mmc", "property": "relaxed structure and ground state", "method": {"name": "BEEF-vdW", "program": "VASP 6.6.1", "in_general": "The crystal is relaxed with density functional theory in VASP, a plane-wave PAW code, using BEEF-vdW, a nonlocal van der Waals functional that was trained on molecules, solids and surfaces, with spin. DFT starts from a learned potential's guess (PET-MAD or PET-OMat) where that lies near the starting structure, and from the starting structure too where the guess goes far. A few collinear magnetic orders are tried wherever a moment survives, and the relaxation keeps the starting symmetry unless such an order lowers it. All this is at 0 K, for perfectly ordered crystals, without zero-point energy, spin–orbit coupling or a Hubbard U. VASP gives the energies, forces and stresses, and our own optimiser moves the atoms and the cell, with the stress corrected for the finite cutoff."}, "structure": {"cell": {"a": 3.208, "c": 11.258}, "sites": [["Ti", "4f", "1/3", "2/3", 0.5989], ["C", "2a", 0, 0, 0], ["S", "2c", "1/3", "2/3", 0.25]], "relaxed_in": "BEEF-vdW", "starting_structure": "a measured one from the Crystallography Open Database", "before_relaxation": {"space_group": "P6_3/mmc", "cell": {"a": 3.21, "c": 11.2}, "sites": [["Ti", "4f", "1/3", "2/3", 0.599], ["C", "2a", 0, 0, 0], ["S", "2c", "1/3", "2/3", 0.25]]}}, "values": {"volume_Å3_per_atom": 12.54, "density_g_per_cm3": 4.63, "formation_energy_eV_per_atom": -1.237, "band_gap_eV": 0.0, "magnetic_order": "none"}, "measured": ["Measured at an unlisted temperature: a = 3.210 Å and c = 11.200 Å (Wyckoff, Crystal Structures, volume 1, 1963; COD 9008971). The relaxed volume is 0.4% larger. In the measured cell, the relaxed fractional coordinates put every atom within 0.01 Å of its measured place."], "notes_on_the_results": {"notes": ["Relaxed Ti₂CS: space group P6_3/mmc, 8 atoms in the primitive cell, 12.54 Å³ per atom, 4.63 g/cm³", "Neighbours: Ti has 3 C at 2.16 Å, 3 S at 2.51 Å and 10 Ti (3 at 2.90, 6 at 3.21 and 1 at 3.40 Å) [TiC₃S₃ octahedron, angles 79 to 96°]. C has 6 Ti at 2.16 Å. S has 6 Ti at 2.51 Å.", "Formation energy: −1.237 eV per atom, from hcp Ti (space group P6_3/mmc), graphite (space group P6_3/mmc) and orthorhombic S₈ (space group Fddd).", "Magnetism: no moments. No lower state came from starting with parallel spins.", "Band gap (BEEF-vdW): none, so it is a metal. Its electrons could fill whole bands, but these overlap the next by at least 0.89 eV. The density of states at the Fermi level, averaged over about 0.1 eV, is 0.25 per eV per atom."]}, "run_times": {"this_calculation": ["VASP, BEEF-vdW single point, 4 runs (8 atoms): from 34 s (300 k-points, light settings) to 84 s (576 k-points) on 16 vCPUs, summing to 4.0 min.", "The learned potential PET-OMat, finite-difference Hessian to precondition DFT's relaxation (8 atoms): 10 s on 4 vCPUs (AMD EPYC).", "VASP, BEEF-vdW relaxation (8 atoms, 243 k-points, 4 steps): 2.5 min on 16 vCPUs (AMD EPYC).", "VASP, BEEF-vdW single point with band energies (8 atoms, 576 k-points, bands at 108 k-points): 86 s on 16 vCPUs (Intel Xeon).", "Together these used 2.1 vCPU-hours."]}}